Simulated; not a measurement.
{"formula": "ScMg3Au12", "space_group": "P4/mmm", "property": "orbital make-up of the electronic states", "method": {"name": "r²SCAN, with Löwdin's projections of the states", "program": "our DFT code", "known_error": "In our tests on 61 crystals, our DFT code and VASP agreed within 0.05 eV on a centre and 1 point on a share nine times in ten, but another choice of orbitals often changes a share by 10 to 60% of itself, and typically moves a centre by 0.1 eV, or by 0.3 for an early metal's d and 0.7 for a metal's p."}, "notes": ["Our DFT code projects the states on free atoms' orbitals, made orthogonal by Löwdin's method, and our own script averages over energy, so counts and shares are approximate.", "A shell's centre is the mean energy of the middle 80% of its filled states, over all its element's atoms, and its marks are the means around their 10% and 90% points. Its count includes its share of the bonds, so a formally empty shell has one too.", "Energies are from the Fermi level, and states are counted down to −12 eV, or −17 for Sc 3d. A shell may have gaps between its marks, so its centre is a mean and needn't be a level. Weight in a distant band can pull a mark far out, and the centre too.", "Densities of states are of both spins, and are converged to about 5%, except beside narrow peaks and in dips. Those at the Fermi level are averaged over about 0.1 eV, so beside a steep edge they take in its tail.", "The d shell of Sc is wide enough to take in part of the neighbours' states, so its weight in the filled states and at the Fermi level can be too high.", "These states are calculated without spin–orbit coupling, which would split Au 5d."], "caution": "Some of these results are doubtful; see the notes after them.", "values": {"filled_shells": {"Sc 3d": {"electrons_per_atom": 1.9, "centre_eV": -3.3, "lower_mark_eV": -6.7, "upper_mark_eV": -0.2}, "Au 5d": {"electrons_per_atom": 9.7, "centre_eV": -4.86, "lower_mark_eV": -6.5, "upper_mark_eV": -3.0}}, "states_at_the_fermi_level_per_eV_per_atom": 0.34, "mean_states_per_eV_per_atom_in_ranges_from_the_fermi_level": {"−1.5 to 0 eV": 0.27, "−0.3 to 0 eV": 0.34, "0 to 0.3 eV": 0.36, "0 to 1.5 eV": 0.42}, "shares_at_the_fermi_level_percent": {"Au 5d": 21, "Sc 3d": 17, "the rest": 62}, "states_at_the_fermi_level_per_eV_per_atom_of_its_element": {"Sc 3d": 0.92, "Au 5d": 0.097}}, "structure": {"cell": {"a": 4.143, "c": 16.363}, "sites": [["Sc", "1a", 0, 0, 0], ["Mg", "1b", 0, 0, 0.5], ["Mg", "2g", 0, 0, 0.2535], ["Au", "1c", 0.5, 0.5, 0], ["Au", "1d", 0.5, 0.5, 0.5], ["Au", "2h", 0.5, 0.5, 0.2513], ["Au", "4i", 0, 0.5, 0.1262], ["Au", "4i", 0, 0.5, 0.3763]], "relaxed_in": "r²SCAN", "starting_structure": "a calculated one from the Alexandria database"}, "ground_state": {"method": "r²SCAN", "program": "our DFT code", "energy_above_hull_meV_per_atom": 57, "magnetic_order": "none"}, "notes_on_the_results": {"notes": ["Within 1.5 eV of the Fermi level the density of states, per eV and atom and averaged over about 0.1 eV, is highest (0.54) at +0.65 eV. Within 1.5 eV of the Fermi level it is lowest (0.12) at −1.15 eV.", "The rest of the states lies in shells that aren't named, such as most elements' outer s, or in no orbital, as between the atoms. At the Fermi level it is so large that the named shells are a poor description. Most metals' empty p shells aren't projected on, so their neighbours' counts and shares take in part of that weight."]}, "run_times": {"this_property": ["Our DFT code, r²SCAN single point with density of states (16 atoms, 243 k-points, 1,024-point k-mesh for the density of states): 62 s on 16 vCPUs (Intel Xeon)."]}}